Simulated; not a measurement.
{"formula": "C12H24Cl4CuN6O8S2", "space_group": "P-1", "property": "relaxed structure and formation energy", "method": {"name": "r²SCAN+rVV10", "program": "dft", "known_error": "On molecular and organic crystals with hydrogen in our tests, none with a Hubbard U, it put 14 formation energies 0.1 eV per atom below their measured enthalpies, and made volumes 5% too small, on average. Its competing phases and elements may have used any of our builds. Put on one zero, their energies agreed within 0.13 meV per atom in nine of ten, but about one magnetic run in fifty ended in another state."}, "notes": ["The hull is built from a list of measured and predicted phases of these elements, in the same method. Most of those were relaxed by a learned potential and then loosely by DFT, which in a few left the potential's cell as it was.", "In our tests the cohesive energies of 22 transition metals missed by 0.4 eV per atom on average, and a compound carries its elements' errors in proportion.", "The formation energy leaves out zero-point energy, which matters with so much hydrogen, and in our tests those of compounds rich in N–H bonds lay 0.06 to 0.19 eV per atom below their measured enthalpies.", "The cohesive energy is relative to free atoms, and not to free molecules.", "An organic compound can lie far above the hull and still keep, since its bonds change only over high barriers.", "The groups are judged by their atoms' distances, and leave out bonds to metals.", "A label such as N1 counts that element's sites, in the structure's order.", "Our list of phases has no other structure of this formula, so none was compared.", "Without a U, the gap in r²SCAN+rVV10 of a compound with moments on an open d shell can be several times too narrow.", "r²SCAN+rVV10 can choose the wrong magnetic order, or give one to a crystal that really has none."], "caution": "Some of these results are doubtful; see the notes after them.", "structure": {"cell": {"a": 7.261, "b": 7.187, "c": 12.534, "alpha": 97.1, "beta": 93.88, "gamma": 118.1}, "sites": [["N", "2i", 0.1009, 0.2879, 0.9526], ["N", "2i", 0.3055, 0.0899, 0.0464], ["N", "2i", 0.3734, 0.1925, 0.3215], ["H", "2i", -0.0094, 0.297, 0.902], ["H", "2i", 0.0425, 0.3375, 0.1926], ["H", "2i", 0.1394, 0.8896, 0.7978], ["H", "2i", 0.1414, 0.4002, 0.0207], ["H", "2i", 0.1176, 0.1898, 0.4632], ["H", "2i", 0.2328, 0.3332, 0.9155], ["H", "2i", 0.1868, 0.6806, 0.3705], ["H", "2i", 0.2425, 0.1914, 0.2866], ["H", "2i", 0.3394, 0.0017, 0.0939], ["H", "2i", 0.3759, 0.2444, 0.0872], ["H", "2i", 0.374, 0.0907, 0.9778], ["H", "2i", 0.4916, 0.2203, 0.2774], ["Cu", "1a", 0, 0, 0], ["C", "2i", 0.2701, 0.2169, 0.4987], ["C", "2i", 0.3149, 0.2421, 0.6099], ["C", "2i", 0.3392, 0.7085, 0.4064], ["C", "2i", 0.3836, 0.7337, 0.5176], ["C", "2i", 0.4192, 0.2257, 0.4307], ["C", "2i", 0.49, 0.7214, 0.3401], ["O", "2i", -0.0075, 0.8112, 0.8085], ["O", "2i", 0.2037, 0.6284, 0.1781], ["O", "2i", 0.444, 0.0827, 0.8271], ["O", "2i", 0.4863, 0.5485, 0.1427], ["S", "2i", 0.4315, 0.7022, 0.1993], ["Cl", "2i", 0.1163, 0.22, 0.6852], ["Cl", "2i", 0.192, 0.7145, 0.5977]], "relaxed_in": "r²SCAN+rVV10", "before_relaxation": {"source": "a measured one from the Crystallography Open Database", "space_group": "P-1", "cell": {"a": 7.367, "b": 7.38, "c": 12.689, "alpha": 96.22, "beta": 94.62, "gamma": 118.33}, "sites": [["N", "2i", 0.0992, 0.279, 0.9503], ["N", "2i", 0.3038, 0.0932, 0.0495], ["N", "2i", 0.379, 0.1971, 0.3268], ["H", "2i", 0.0038, 0.2791, 0.9115], ["H", "2i", 0.0295, 0.3136, 0.1946], ["H", "2i", 0.1262, 0.885, 0.8014], ["H", "2i", 0.1447, 0.3759, 0.0025], ["H", "2i", 0.1496, 0.1983, 0.4704], ["H", "2i", 0.1979, 0.3035, 0.914], ["H", "2i", 0.2079, 0.6845, 0.3716], ["H", "2i", 0.262, 0.1798, 0.2962], ["H", "2i", 0.335, 0.0215, 0.0896], ["H", "2i", 0.3606, 0.2209, 0.0789], ["H", "2i", 0.37, 0.1033, 0.9911], ["H", "2i", 0.4689, 0.2039, 0.291], ["Cu", "1a", 0, 0, 0], ["C", "2i", 0.2789, 0.2209, 0.5014], ["C", "2i", 0.3236, 0.2471, 0.6112], ["C", "2i", 0.3377, 0.7088, 0.4029], ["C", "2i", 0.3829, 0.7353, 0.5128], ["C", "2i", 0.4238, 0.2275, 0.4359], ["C", "2i", 0.4847, 0.7181, 0.3384], ["O", "2i", 0.0063, 0.8202, 0.8153], ["O", "2i", 0.2002, 0.6239, 0.1779], ["O", "2i", 0.4554, 0.0939, 0.8279], ["O", "2i", 0.4778, 0.5498, 0.1449], ["S", "2i", 0.4236, 0.6973, 0.1982], ["Cl", "2i", 0.1274, 0.2274, 0.6836], ["Cl", "2i", 0.196, 0.7218, 0.591]]}}, "values": {"formation_energy_eV_per_atom": -0.49, "energy_above_hull_meV_per_atom": 207, "cohesive_energy_eV_per_atom": 4.27, "band_gap_eV": 1.69, "gap_is_direct": false, "least_direct_gap_eV": 1.73, "density_g_per_cm3": 1.9, "volume_Å3_per_atom": 9.94, "magnetic_order": "ferromagnetic", "kind_of_order_is_decided_in_this_method": false, "net_moment_μB_per_formula_unit": 1.0, "covalent_groups_of_non_metals_per_formula_unit": {"NH3": 4, "C6H4Cl2NO3S": 2, "H2O": 2}, "dimensions_of_bonding": 0, "is_polar": false, "nearest_neighbours_Å": {"H–O": 0.97, "N–H": 1.01, "H–C": 1.08, "N–C": 1.35, "C–C": 1.38, "O–S": 1.46, "C–Cl": 1.73, "N–Cu": 2.01}, "neighbours": {"N1 and N2": "3 H at 1.02 Å and 1 Cu at 2.01 to 2.03 Å", "N3": "2 H at 1.01 and 1.02 Å (118° apart) and 1 C at 1.35 Å", "H1, H10 and H11": "1 N at 1.02 Å, facing 1 O at 1.95 to 1.99 Å (N–H···O 167 to 170°)", "H2 and H3": "1 O at 0.97 Å, facing 1 O at 1.90 to 1.96 Å (O–H···O 158 to 161°)", "H4": "1 N at 1.02 Å, facing 1 O at 2.27 Å (N–H···O 175°)", "H5 and H7": "1 C at 1.08 Å", "H6, H8 and H9": "1 N at 1.02 Å, facing 1 O at 2.01 to 2.16 Å (N–H···O 152 to 173°)", "H12": "1 N at 1.01 Å, facing 1 O at 2.65 Å (N–H···O 124°)", "Cu": "4 N (2 at 2.01 and 2 at 2.03 Å) and 2 O at 2.59 Å", "C1 and C3": "1 H at 1.08 Å and 2 C at 1.38 to 1.41 Å (C–C–C 121°)", "C2 and C4": "2 C at 1.38 to 1.41 Å (122° apart) and 1 Cl at 1.73 Å", "C5": "1 N at 1.35 Å and 2 C at 1.41 Å", "C6": "2 C at 1.39 and 1.40 Å (118° apart) and 1 S at 1.76 Å", "O1": "2 H at 0.97 Å (108° apart) and 1 Cu at 2.59 Å", "O2, O3 and O4": "1 S at 1.46 to 1.47 Å", "S": "3 O (1 at 1.46 and 2 at 1.47 Å) and 1 C at 1.76 Å", "Cl1 and Cl2": "1 C at 1.73 Å"}, "lowest_mixture_of_other_formulas": [{"formula": "NH4Cl", "space_group": "P-43m", "share_of_atoms": 0.421, "formation_energy_eV_per_atom": -0.706, "structure_is_from": "the Materials Project"}, {"formula": "NH4HCO3", "space_group": "Pccn", "share_of_atoms": 0.263, "formation_energy_eV_per_atom": -0.965, "structure_is_from": "the Materials Project"}, {"formula": "C", "share_of_atoms": 0.149}, {"formula": "CO2", "space_group": "Pa-3", "share_of_atoms": 0.079, "formation_energy_eV_per_atom": -1.384, "structure_is_from": "the Materials Project"}, {"formula": "CuS2", "space_group": "Pnnm", "share_of_atoms": 0.053, "formation_energy_eV_per_atom": -0.214, "structure_is_from": "the Materials Project"}, {"formula": "C3H3O3N3", "space_group": "C2/c", "share_of_atoms": 0.035, "formation_energy_eV_per_atom": -0.711, "structure_is_from": "the Materials Project"}], "energy_above_that_mixture_meV_per_atom": 207}, "measured": ["Measured at an unlisted temperature: a = 7.367 Å, b = 7.380 Å, c = 12.689 Å, α = 96.22°, β = 94.62° and γ = 118.33° (Acta Crystallographica E, 2007; COD 2214461). The relaxed volume is 5.0% smaller. In the measured cell, the relaxed fractional coordinates put every atom but H within 0.12 Å of its measured place, and every H within 0.29 Å. A measured place of H is often rough, above all where it was found with X-rays, which hardly see H and put it too near the atom that it is bonded to."], "notes_on_the_results": {"notes": ["DFT reaches this structure both by itself and after a learned potential has taken the relaxation's first steps. No distortion of lower symmetry was looked for, except any that an order of spins or orbitals brings, so the crystal may be unstable against one.", "Another state ties with parallel spins, which are shown by convention.", "Its volume ends 5% smaller than in the measured structure from which it began. The calculation leaves out thermal and zero-point expansion.", "The strongest bonds, judged by their lengths, form separate CuN₄H₁₂, C₆H₄O₃NSCl₂ and H₂O groups, and the shortest contact between those is H–O at 1.90 Å. Between atoms other than H it is Cu–O at 2.59 Å.", "The formation energy is relative to N₂ molecules, H₂ molecules, fcc Cu, graphite, O₂ molecules, orthorhombic S₈ and Cl₂ molecules.", "The magnetic order is undecided, since the lowest states are too close to rank with confidence. The spins lie 7.2 Å or more apart and hardly couple, so they would be paramagnetic at all but the lowest temperatures.", "The gap depends on the order: in r²SCAN+rVV10 and on the same k-points, another state, with opposed spins and no net moment, has a gap that is 0.06 eV wider.", "The band gap runs from the top of the valence bands at the zone-boundary point k = (0, 0, 0.5) in the majority spin to the bottom of the conduction bands at the zone-boundary point k = (0, 0.5, −0.5) in the other. The least direct gap within one spin lies at the zone-boundary point k = (0.5, 0, −0.5). Here k is in the reciprocal axes of the conventional cell."]}, "run_times": {"relaxation_and_ground_state": ["The learned potential PET-MAD, first guess at the structure, which DFT may not use (57 atoms): 33 s on 4 vCPUs (AMD EPYC).", "r²SCAN+rVV10 single point, 17 runs: from 7 s (57 atoms, 18 k-points, light settings) to 57 s (114 atoms, 9 k-points, spin-polarised, light settings) on 16 vCPUs, summing to 4.5 min.", "r²SCAN+rVV10 relaxation, 5 runs (spin-polarised): from 43 s (57 atoms, 18 k-points, 11 steps) to 2.5 min (57 atoms, 96 k-points, 2 steps) on 16 vCPUs, summing to 6.8 min.", "r²SCAN+rVV10 single point with band energies, 2 runs (57 atoms, 96 k-points, spin-polarised): 2.0 min (bands at 90 k-points) and 2.4 min (bands at 74 k-points) on 16 vCPUs (Intel Xeon).", "Together these used 4.2 vCPU-hours."]}}